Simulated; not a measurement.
{"material": "amorphous Si₁O₁.₂₂N₀.₅₂ on monolayer MoSe₂", "family": "amorphous insulators on monolayer channels", "design": {"channel": "MoSe2", "host": "Si", "guest": "Si", "share": 0.4, "nitrogen": 0.3}, "what": "one periodic stack of amorphous Si₁O₁.₂₂N₀.₅₂ and monolayer MoSe₂, with two interfaces", "formula": "Mo12H8N28O66Se24Si52", "method": "A stack is periodic, with one perfect trigonal prismatic sheet of 12 formula units between the two faces of a film of the insulator. The film was melted and quenched alone by the learned potential PET-MAD, with every mass set to 25 u, and four hydrogens on each face, which extra anions balance (two H₂O in an oxide). Restraints kept it within 21 Å, the anions apart, and each hydrogen on an anion near its face. That potential, with D3's dispersion, laid the sheet on the film and set the stack's height. Then r²SCAN+rVV10 relaxed its atoms for up to about eight steps at Γ, and r²SCAN at one other k-point lined up the sheet and the film's middle by the potentials at their atoms. The insulator's edges are medians over 6 cells of the glass alone, which PET-MAD quenched and r²SCAN relaxed. They are from PBE0 with 1/ε∞ of exact exchange, in one snapshot of PET-MAD's zero-point and 300 K vibrations. The sheet is cut from the 2H crystal, as r²SCAN+rVV10 relaxes that. Its edges are the free sheet's in HSE06, each moved as spin–orbit coupling moves r²SCAN's. The code is our DFT code, but for the crystal, the spin–orbit shifts and the glass's ε∞, which are VASP's.", "check_against_measurements": {"summary": "This method failed its check, against 20 barriers for holes by photoemission on MoS₂ and WS₂ of one or more layers. A change of insulator was 1.31 eV off (root mean square), where 0.5 was allowed and predicting no change gives 1.28. The values were 1.0 eV off, and the worst, one each of TiO₂ and ZnO, 2.5 eV. Three changes of channel on silica were 0.95 eV off, against 0.57. Six conduction edges by internal photoemission were from 0.4 eV too low to 1.4 eV too high. These figures are from before hydrogen was tethered to the anions in the melt. The channel's gap, which the barrier for electrons subtracts, is unchecked, as are the density, the permittivity and the bonds.", "properties": {}}, "caveats": ["The barriers rest on the dipoles of the film's faces, which the potential and the assumed amount of hydrogen set, and the standard errors leave that out. The potential feels no long-range field, and nothing keeps a film unpolarised. So a stack's barriers are for the film's middle, between faces whose own can differ by 2 eV. An insulator that is grown on a sheet may meet it quite differently, and its screening of the sheet's gap isn't included.", "A stack has a gap if r²SCAN gives it over 0.3 eV at its one k-point. The others are averaged in, and the mean is unsound if they are the majority.", "By our own rule, a cell is partly crystallised if its cations' strongest Bragg peak is over half a perfect crystal's. Glassy ones have 0.15 to 0.4 of it, and some lie between.", "The hybrid's gaps of these glasses can miss those of real films by about 2 eV either way. Silica's is 9.9 eV against a measured 8.9 (Afanas'ev and Stesmans, 2000).", "The quick quench leaves defects in some films, such as molecules of water, or silicon with under four anions."], "this_stack": {"electron_barrier_ev": 2.132, "hole_barrier_ev": 2.646, "r2scan_gap_at_one_k_point_ev": 2.0}, "mean_of_all_stacks": {"electron_barrier_ev": 2.348, "hole_barrier_ev": 2.429, "percent_with_a_gap": 68.75}, "partly_crystallised": false, "strongest_bragg_peak_of_the_cations": 0.239, "closest_pair_across_without_hydrogen": {"atoms": "Se–O", "angstrom": 2.99}, "hydrogens_on_no_anion": 0, "oxygens_with_two_or_more_hydrogens": 0, "silicons_with_under_four_anions": 1, "quench_ps": 13.8, "structure_from_learned_potential": {"lattice_angstrom": [[11.46, 0.0, 0.0], [-5.73, 9.924, 0.0], [0.0, 0.0, 26.725]], "sites_fractional": [["Mo", 0.1632, 0.6833, 0.0617], ["Se", 0.8302, 0.349, 0.0002], ["Se", 0.8304, 0.3501, 0.1238], ["Mo", 0.3301, 0.0161, 0.0612], ["Se", 0.9966, 0.6813, 0.9991], ["Se", 0.9961, 0.6829, 0.1233], ["Mo", 0.1632, 0.183, 0.0616], ["Se", 0.8287, 0.8497, 0.9995], ["Se", 0.831, 0.8499, 0.1237], ["Mo", 0.3309, 0.5169, 0.0626], ["Se", 0.9966, 0.183, 0.9998], ["Se", 0.9976, 0.1834, 0.1239], ["Mo", 0.4973, 0.8503, 0.0629], ["Se", 0.1642, 0.5162, 0.0004], ["Se", 0.1639, 0.5175, 0.1233], ["Mo", 0.4966, 0.3495, 0.0621], ["Se", 0.1633, 0.0164, 0.9991], ["Se", 0.1613, 0.0136, 0.1216], ["Mo", 0.6637, 0.6832, 0.0621], ["Se", 0.3306, 0.3504, 0.0004], ["Se", 0.3298, 0.3492, 0.1242], ["Mo", 0.8307, 0.0167, 0.0621], ["Se", 0.4964, 0.6847, 0.0014], ["Se", 0.4982, 0.6836, 0.1245], ["Mo", 0.6636, 0.1831, 0.0623], ["Se", 0.3311, 0.8493, 0.9999], ["Se", 0.3298, 0.8506, 0.1237], ["Mo", 0.8304, 0.5162, 0.0618], ["Se", 0.4976, 0.1837, 0.9999], ["Se", 0.4954, 0.1821, 0.1238], ["Mo", 0.9954, 0.8477, 0.0608], ["Se", 0.6629, 0.5159, 0.0002], ["Se", 0.6632, 0.516, 0.1239], ["Mo", 0.9969, 0.3495, 0.062], ["Se", 0.6634, 0.0162, 0.0007], ["Se", 0.6647, 0.0171, 0.1243], ["O", 0.6489, 0.5981, 0.2687], ["Si", 0.1105, 0.4608, 0.8159], ["O", 0.719, 0.3275, 0.5957], ["O", 0.6606, 0.9905, 0.3723], ["O", 0.2604, 0.4983, 0.3924], ["Si", 0.3911, 0.9984, 0.3317], ["O", 0.2807, 0.7183, 0.5421], ["Si", 0.3353, 0.9468, 0.7358], ["Si", 0.0934, 0.2622, 0.6602], ["O", 0.2417, 0.5197, 0.7808], ["N", 0.9724, 0.4507, 0.3578], ["O", 0.7305, 0.393, 0.6832], ["O", 0.0301, 0.6785, 0.4219], ["O", 0.4421, 0.2555, 0.8079], ["O", 0.1407, 0.4611, 0.8752], ["O", 0.7791, 0.8098, 0.4157], ["N", 0.4314, 0.735, 0.7363], ["O", 0.8847, 0.4465, 0.4587], ["Si", 0.7645, 0.2937, 0.6477], ["Si", 0.8397, 0.8206, 0.6917], ["Si", 0.9066, 0.6694, 0.5737], ["O", 0.1303, 0.2168, 0.4774], ["Si", 0.4376, 0.5453, 0.4865], ["Si", 0.4187, 0.7277, 0.5651], ["O", 0.7263, 0.6957, 0.8322], ["O", 0.1977, 0.5578, 0.3111], ["O", 0.1293, 0.0569, 0.5478], ["Si", 0.2858, 0.1408, 0.7929], ["Si", 0.128, 0.4451, 0.3556], ["O", 0.7326, 0.6204, 0.3617], ["Si", 0.1167, 0.3502, 0.4777], ["O", 0.2684, 0.4731, 0.488], ["Si", 0.6738, 0.0848, 0.4186], ["O", 0.1333, 0.0777, 0.3097], ["Si", 0.5252, 0.6386, 0.28], ["N", 0.0718, 0.3576, 0.7058], ["Si", 0.738, 0.5623, 0.3075], ["O", 0.4, 0.6159, 0.6066], ["Si", 0.2986, 0.5192, 0.6484], ["N", 0.0043, 0.6703, 0.523], ["Si", 0.63, 0.2168, 0.555], ["N", 0.4724, 0.5299, 0.7961], ["Si", 0.8196, 0.0656, 0.6704], ["O", 0.9413, 0.0373, 0.369], ["O", 0.1383, 0.405, 0.2321], ["N", 0.9706, 0.5626, 0.7155], ["O", 0.9598, 0.8269, 0.5907], ["O", 0.6124, 0.7987, 0.3011], ["Si", 0.9348, 0.9226, 0.4073], ["O", 0.9221, 0.5981, 0.6229], ["O", 0.442, 0.9548, 0.7802], ["O", 0.5136, 0.7657, 0.8301], ["Si", 0.5491, 0.8631, 0.3387], ["O", 0.9589, 0.7348, 0.7872], ["N", 0.1326, 0.1817, 0.7057], ["N", 0.8893, 0.3326, 0.2662], ["Si", 0.8459, 0.5541, 0.6771], ["Si", 0.0165, 0.294, 0.2676], ["O", 0.2058, 0.3707, 0.6222], ["O", 0.1985, 0.0327, 0.8356], ["O", 0.3028, 0.998, 0.2849], ["Si", 0.3935, 0.3674, 0.8199], ["N", 0.2091, 0.5993, 0.6666], ["N", 0.7129, 0.402, 0.3214], ["N", 0.1691, 0.6725, 0.2347], ["Si", 0.6117, 0.2944, 0.3671], ["O", 0.7217, 0.1492, 0.5396], ["Si", 0.0267, 0.128, 0.3213], ["N", 0.9205, 0.962, 0.8165], ["N", 0.0664, 0.8607, 0.2424], ["O", 0.001, 0.9033, 0.7003], ["Si", 0.5102, 0.8566, 0.7822], ["O", 0.5297, 0.0354, 0.4462], ["Si", 0.904, 0.3718, 0.4117], ["O", 0.9511, 0.154, 0.6339], ["N", 0.8815, 0.1008, 0.7321], ["O", 0.5381, 0.6224, 0.8972], ["O", 0.3745, 0.1369, 0.4687], ["O", 0.0538, 0.5662, 0.8074], ["O", 0.9284, 0.3809, 0.644], ["Si", 0.3723, 0.0041, 0.4453], ["O", 0.4472, 0.748, 0.3771], ["Si", 0.8635, 0.7997, 0.8018], ["O", 0.3718, 0.5, 0.6979], ["O", 0.9909, 0.9639, 0.4637], ["O", 0.74, 0.2473, 0.3972], ["Si", 0.3076, 0.7462, 0.6994], ["Si", 0.1441, 0.8376, 0.4145], ["O", 0.1863, 0.0356, 0.639], ["Si", 0.8755, 0.4397, 0.3067], ["Si", 0.8521, 0.1638, 0.5129], ["Si", 0.0433, 0.4806, 0.6849], ["O", 0.745, 0.5827, 0.5614], ["O", 0.4611, 0.5473, 0.3311], ["Si", 0.0393, 0.0749, 0.5065], ["N", 0.3985, 0.9178, 0.6778], ["Si", 0.569, 0.6595, 0.8379], ["O", 0.9892, 0.3142, 0.5155], ["Si", 0.243, 0.5646, 0.2529], ["N", 0.4025, 0.6159, 0.241], ["O", 0.5178, 0.1468, 0.343], ["O", 0.9609, 0.1287, 0.2645], ["Si", 0.4925, 0.2969, 0.4677], ["Si", 0.0503, 0.669, 0.7647], ["N", 0.6956, 0.1115, 0.6551], ["O", 0.7972, 0.1137, 0.4552], ["Si", 0.8176, 0.9778, 0.7758], ["O", 0.0354, 0.3511, 0.425], ["Si", 0.1828, 0.7796, 0.5268], ["N", 0.5207, 0.5964, 0.429], ["O", 0.4579, 0.9134, 0.3102], ["N", 0.0805, 0.2952, 0.3271], ["O", 0.3781, 0.3651, 0.88], ["N", 0.4898, 0.4335, 0.5038], ["N", 0.6183, 0.3154, 0.5101], ["Si", 0.0402, 0.2355, 0.7476], ["Si", 0.1183, 0.9497, 0.589], ["O", 0.2383, 0.1326, 0.2202], ["O", 0.7773, 0.8143, 0.7485], ["N", 0.5479, 0.344, 0.4099], ["N", 0.9049, 0.5976, 0.2825], ["N", 0.2736, 0.0563, 0.7374], ["O", 0.7912, 0.6618, 0.6836], ["Si", 0.5235, 0.9964, 0.6304], ["O", 0.9051, 0.0647, 0.5317], ["O", 0.2451, 0.2638, 0.7923], ["O", 0.5067, 0.0958, 0.5888], ["Si", 0.3833, 0.5697, 0.7526], ["N", 0.7624, 0.5907, 0.4646], ["Si", 0.1847, 0.021, 0.2646], ["Si", 0.6914, 0.6439, 0.418], ["N", 0.2319, 0.8693, 0.4719], ["Si", 0.0473, 0.7055, 0.2523], ["O", 0.0444, 0.8826, 0.3871], ["O", 0.2039, 0.8784, 0.5737], ["N", 0.301, 0.9415, 0.3862], ["O", 0.5099, 0.8719, 0.5944], ["O", 0.7795, 0.9045, 0.6616], ["N", 0.2066, 0.7808, 0.7394], ["Si", 0.1477, 0.0444, 0.6967], ["O", 0.6698, 0.9618, 0.7805], ["Si", 0.4207, 0.5953, 0.3814], ["O", 0.4859, 0.6842, 0.5196], ["O", 0.0241, 0.3002, 0.8007], ["Si", 0.6588, 0.4867, 0.5147], ["Si", 0.9203, 0.6027, 0.4666], ["H", 0.978, 0.8537, 0.2312], ["H", 0.842, 0.318, 0.2327], ["H", 0.2412, 0.2164, 0.2272], ["H", 0.2311, 0.746, 0.2101], ["H", 0.5946, 0.5944, 0.9138], ["H", 0.106, 0.0172, 0.8375], ["H", 0.1597, 0.5409, 0.8935], ["H", 0.3856, 0.4449, 0.8952]]}, "structure_after_r2scan": {"lattice_angstrom": [[11.46, 0.0, 0.0], [-5.73, 9.924, 0.0], [0.0, 0.0, 26.725]], "sites_fractional": [["Mo", 0.1023, 0.6851, 0.0597], ["Se", 0.7691, 0.3516, 0.9975], ["Se", 0.7687, 0.35, 0.1222], ["Mo", 0.2686, 0.0188, 0.0592], ["Se", 0.9351, 0.6836, 0.9976], ["Se", 0.9361, 0.6851, 0.1223], ["Mo", 0.1017, 0.1847, 0.0593], ["Se", 0.7676, 0.8507, 0.9972], ["Se", 0.7686, 0.8513, 0.122], ["Mo", 0.2695, 0.5184, 0.0599], ["Se", 0.9352, 0.1845, 0.9971], ["Se", 0.9357, 0.1846, 0.1219], ["Mo", 0.4356, 0.8515, 0.0595], ["Se", 0.1027, 0.5186, 0.9978], ["Se", 0.1018, 0.5177, 0.1214], ["Mo", 0.4353, 0.3504, 0.0597], ["Se", 0.1012, 0.0177, 0.9969], ["Se", 0.0999, 0.0167, 0.1207], ["Mo", 0.6015, 0.685, 0.0599], ["Se", 0.2692, 0.3518, 0.9976], ["Se", 0.269, 0.3507, 0.1219], ["Mo", 0.7691, 0.018, 0.0596], ["Se", 0.4349, 0.685, 0.9976], ["Se", 0.4354, 0.6856, 0.122], ["Mo", 0.6022, 0.1846, 0.0593], ["Se", 0.2687, 0.8515, 0.9973], ["Se", 0.2696, 0.8532, 0.1213], ["Mo", 0.7698, 0.5176, 0.0604], ["Se", 0.4355, 0.1849, 0.9969], ["Se", 0.4361, 0.1842, 0.1215], ["Mo", 0.9343, 0.8503, 0.0592], ["Se", 0.6034, 0.5174, 0.9988], ["Se", 0.6017, 0.5177, 0.1222], ["Mo", 0.9352, 0.3507, 0.0595], ["Se", 0.6023, 0.0179, 0.9972], ["Se", 0.6024, 0.018, 0.1217], ["O", 0.6643, 0.5982, 0.27], ["Si", 0.127, 0.4616, 0.8164], ["O", 0.7365, 0.3261, 0.5954], ["O", 0.6772, 0.9927, 0.3727], ["O", 0.2753, 0.5017, 0.3929], ["Si", 0.406, 0.9982, 0.3317], ["O", 0.2952, 0.7179, 0.5426], ["Si", 0.3476, 0.9457, 0.7364], ["Si", 0.1074, 0.2614, 0.6607], ["O", 0.2548, 0.5205, 0.7796], ["N", 0.9865, 0.449, 0.3586], ["O", 0.7438, 0.3924, 0.6828], ["O", 0.0443, 0.6777, 0.4223], ["O", 0.4583, 0.2563, 0.8084], ["O", 0.1663, 0.4635, 0.8747], ["O", 0.7954, 0.8112, 0.4156], ["N", 0.4463, 0.7351, 0.7361], ["O", 0.8988, 0.446, 0.4596], ["Si", 0.7791, 0.2929, 0.6481], ["Si", 0.8532, 0.8197, 0.6925], ["Si", 0.9219, 0.6685, 0.5743], ["O", 0.1451, 0.2166, 0.4779], ["Si", 0.4526, 0.5449, 0.4873], ["Si", 0.4329, 0.7271, 0.5656], ["O", 0.7364, 0.6942, 0.8335], ["O", 0.2107, 0.5606, 0.3114], ["O", 0.1434, 0.0556, 0.5479], ["Si", 0.3015, 0.1413, 0.7939], ["Si", 0.1438, 0.4474, 0.3557], ["O", 0.7488, 0.6206, 0.3625], ["Si", 0.1311, 0.3496, 0.4788], ["O", 0.2831, 0.4728, 0.4888], ["Si", 0.6887, 0.0865, 0.4189], ["O", 0.1548, 0.0841, 0.3088], ["Si", 0.5414, 0.6398, 0.2811], ["N", 0.0855, 0.3568, 0.7062], ["Si", 0.7536, 0.5621, 0.3084], ["O", 0.4135, 0.6153, 0.6072], ["Si", 0.3121, 0.5179, 0.649], ["N", 0.0194, 0.6701, 0.5236], ["Si", 0.6449, 0.215, 0.5553], ["N", 0.4848, 0.5299, 0.7971], ["Si", 0.8333, 0.0644, 0.6714], ["O", 0.9593, 0.0379, 0.3678], ["O", 0.155, 0.4096, 0.2321], ["N", 0.9837, 0.5612, 0.7165], ["O", 0.974, 0.826, 0.5913], ["O", 0.63, 0.7997, 0.3025], ["Si", 0.9514, 0.9226, 0.4061], ["O", 0.9388, 0.5984, 0.6237], ["O", 0.4546, 0.9541, 0.7808], ["O", 0.5239, 0.7656, 0.8302], ["Si", 0.5656, 0.8644, 0.3394], ["O", 0.9698, 0.7313, 0.7887], ["N", 0.1467, 0.1819, 0.7066], ["N", 0.9054, 0.334, 0.2663], ["Si", 0.8602, 0.5533, 0.6775], ["Si", 0.0341, 0.2973, 0.2672], ["O", 0.2193, 0.3696, 0.6226], ["O", 0.217, 0.033, 0.8371], ["O", 0.3189, 0.9984, 0.2847], ["Si", 0.4091, 0.3677, 0.8206], ["N", 0.2226, 0.5982, 0.6672], ["N", 0.7271, 0.4012, 0.3222], ["N", 0.1851, 0.6756, 0.2352], ["Si", 0.6257, 0.2938, 0.3679], ["O", 0.7347, 0.1447, 0.54], ["Si", 0.0463, 0.1317, 0.3206], ["N", 0.9333, 0.9596, 0.8172], ["N", 0.079, 0.86, 0.245], ["O", 0.0144, 0.9028, 0.7018], ["Si", 0.5233, 0.8564, 0.7823], ["O", 0.5448, 0.036, 0.4468], ["Si", 0.9191, 0.3718, 0.4128], ["O", 0.9648, 0.1523, 0.6346], ["N", 0.8952, 0.0991, 0.7329], ["O", 0.5453, 0.6285, 0.8986], ["O", 0.3876, 0.1359, 0.4688], ["O", 0.0678, 0.565, 0.8085], ["O", 0.9429, 0.3805, 0.6446], ["Si", 0.3865, 0.0035, 0.4455], ["O", 0.464, 0.7504, 0.378], ["Si", 0.8744, 0.7968, 0.8032], ["O", 0.3861, 0.4992, 0.6983], ["O", 0.0104, 0.964, 0.4625], ["O", 0.7534, 0.2484, 0.3977], ["Si", 0.3207, 0.7451, 0.6999], ["Si", 0.1586, 0.8366, 0.4144], ["O", 0.1986, 0.0342, 0.6396], ["Si", 0.8895, 0.4385, 0.3075], ["Si", 0.8665, 0.1621, 0.5134], ["Si", 0.0571, 0.4802, 0.6856], ["O", 0.7602, 0.5804, 0.5622], ["O", 0.4763, 0.5487, 0.332], ["Si", 0.0543, 0.0732, 0.5059], ["N", 0.4108, 0.9174, 0.6784], ["Si", 0.579, 0.6597, 0.8397], ["O", 0.0037, 0.3125, 0.517], ["Si", 0.2592, 0.5682, 0.2533], ["N", 0.4193, 0.6194, 0.2424], ["O", 0.5324, 0.1461, 0.3439], ["O", 0.9804, 0.1326, 0.264], ["Si", 0.5068, 0.2956, 0.4682], ["Si", 0.0629, 0.6674, 0.7659], ["N", 0.7097, 0.1109, 0.6555], ["O", 0.8137, 0.1174, 0.4551], ["Si", 0.8309, 0.9766, 0.7767], ["O", 0.0507, 0.3519, 0.4264], ["Si", 0.1975, 0.7794, 0.5271], ["N", 0.5359, 0.5971, 0.4298], ["O", 0.4742, 0.9139, 0.3106], ["N", 0.0979, 0.2983, 0.3269], ["O", 0.3979, 0.3661, 0.881], ["N", 0.5051, 0.4332, 0.5043], ["N", 0.6311, 0.3134, 0.511], ["Si", 0.0535, 0.2351, 0.7481], ["Si", 0.1325, 0.949, 0.5894], ["O", 0.2497, 0.1231, 0.2169], ["O", 0.7898, 0.8124, 0.7492], ["N", 0.5622, 0.3441, 0.4106], ["N", 0.9193, 0.5969, 0.284], ["N", 0.2867, 0.056, 0.7384], ["O", 0.8059, 0.6612, 0.6842], ["Si", 0.5367, 0.9955, 0.631], ["O", 0.9185, 0.0609, 0.5307], ["O", 0.2597, 0.2632, 0.7938], ["O", 0.5208, 0.0952, 0.5893], ["Si", 0.398, 0.5699, 0.7527], ["N", 0.7772, 0.5912, 0.4654], ["Si", 0.2005, 0.0209, 0.264], ["Si", 0.7067, 0.6445, 0.4186], ["N", 0.2466, 0.8679, 0.4719], ["Si", 0.0629, 0.7065, 0.2547], ["O", 0.0589, 0.8799, 0.3856], ["O", 0.2189, 0.8786, 0.574], ["N", 0.3157, 0.9405, 0.3863], ["O", 0.5236, 0.871, 0.5952], ["O", 0.7927, 0.9032, 0.6624], ["N", 0.2191, 0.7796, 0.7401], ["Si", 0.161, 0.0442, 0.6975], ["O", 0.683, 0.9603, 0.7807], ["Si", 0.4361, 0.597, 0.3823], ["O", 0.5008, 0.6839, 0.5204], ["O", 0.0396, 0.3005, 0.8013], ["Si", 0.6736, 0.4856, 0.5153], ["Si", 0.9347, 0.6026, 0.4671], ["H", 0.9897, 0.8527, 0.2349], ["H", 0.8545, 0.3161, 0.2335], ["H", 0.2682, 0.214, 0.2217], ["H", 0.246, 0.751, 0.2111], ["H", 0.5865, 0.5844, 0.916], ["H", 0.1242, 0.0156, 0.84], ["H", 0.1698, 0.5326, 0.8962], ["H", 0.3705, 0.4253, 0.8958]]}, "definitions": "The barrier for holes is the channel's valence edge less the insulator's, and that for electrons is the insulator's conduction edge less the channel's. By our own rule, the glass's valence edge passes over one filled level for every 20 anions, which in oxides usually puts it 0.2 to 0.7 eV under the highest, and with nitrogen can put it further. Its conduction edge passes over up to as many empty levels that are spread over fewer than ten atoms.", "run_times": ["r²SCAN and HSE06 on the channel in our DFT code, 2 runs (3 to 12 atoms): 10 to 58 s each on 16 vCPUs (AMD EPYC).", "melt, quench and vibrations of the glass with PET-MAD, 6 runs (118 atoms): 2,823 to 2,901 s each on 4 vCPUs (AMD EPYC).", "r²SCAN relaxation of the glass in our DFT code, 6 runs (118 atoms): 81 to 374 s each on 16 vCPUs (AMD EPYC, Intel Xeon).", "levels of the glass in our DFT code, once with HSE06 and twice with dielectric-dependent PBE0, 6 runs (118 atoms): 159 to 203 s each on 16 vCPUs (AMD EPYC).", "melt and quench of the film with PET-MAD, 16 runs (154 atoms): 1,053 to 3,859 s each on 4 vCPUs (AMD EPYC, Intel Xeon).", "relaxation of the sheet on the film with PET-MAD and D3, 16 runs (190 atoms): 431 to 784 s each on 4 vCPUs (AMD EPYC, Intel Xeon).", "r²SCAN+rVV10 relaxation of the stack in our DFT code, 16 runs (190 atoms): 70 to 214 s each on 16 vCPUs (AMD EPYC, Intel Xeon)."]}